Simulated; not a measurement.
{"formula": "Mg4RhPtSi2", "space_group": "P-6m2", "property": "relaxed structure and formation energy", "method": {"name": "r²SCAN", "program": "dft", "known_error": "On alloys and other crystals with few anions or none in our tests, it missed measured formation enthalpies by 0.05 eV per atom and volumes by 1.5% on average. Its competing phases and elements may have used one too. Put on one zero, their energies agreed within 0.13 meV per atom in nine of ten, but about one magnetic run in fifty ended in another state."}, "notes": ["A learned potential took the relaxation's first steps, and DFT finished it. No distortion of lower symmetry was looked for, except any that an order of spins or orbitals brings, so the crystal may be unstable against one.", "The values with spin–orbit coupling rest on a further run, with no atom moved. All the others leave it out.", "The hull is built from a list of measured and predicted phases of these elements, in the same method. Most of those were relaxed by a learned potential and then loosely by DFT, which in a few left the potential's cell as it was.", "In our tests the cohesive energies of 22 transition metals missed by 0.4 eV per atom on average, and a compound carries its elements' errors in proportion.", "The states at the Fermi level are averaged over about 0.1 eV.", "A label such as Mg1 counts that element's sites, in the structure's order.", "The formation energy is relative to hcp Mg, fcc Rh, fcc Pt and diamond Si.", "Our list of phases has no other structure of this formula, so none was compared."], "structure": {"cell": {"a": 4.221, "c": 8.682}, "sites": [["Mg", "2g", 0, 0, 0.3323], ["Mg", "2h", "1/3", "2/3", 0.161], ["Rh", "1a", 0, 0, 0], ["Pt", "1d", "1/3", "2/3", 0.5], ["Si", "1e", "2/3", "1/3", 0], ["Si", "1f", "2/3", "1/3", 0.5]], "relaxed_in": "r²SCAN", "before_relaxation": {"source": "a calculated one from the Open Quantum Materials Database", "space_group": "P-6m2", "cell": {"a": 4.249, "c": 8.701}, "sites": [["Mg", "2g", 0, 0, 0.3314], ["Mg", "2h", "1/3", "2/3", 0.1621], ["Rh", "1a", 0, 0, 0], ["Pt", "1d", "1/3", "2/3", 0.5], ["Si", "1e", "2/3", "1/3", 0], ["Si", "1f", "2/3", "1/3", 0.5]]}}, "values": {"formation_energy_eV_per_atom": -0.64, "energy_above_hull_meV_per_atom": 0, "cohesive_energy_eV_per_atom": 4.05, "band_gap_eV": 0.0, "states_at_fermi_level_per_eV_per_atom": 0.16, "unenhanced_sommerfeld_coefficient_mJ_per_K2_per_mol_of_atoms": 0.38, "density_g_per_cm3": 5.59, "volume_Å3_per_atom": 16.75, "magnetic_order": "none", "formation_energy_with_spin_orbit_eV_per_atom": -0.638, "band_gap_with_spin_orbit_eV": 0.0, "states_at_fermi_level_with_spin_orbit_per_eV_per_atom": 0.16, "dimensions_of_bonding": 3, "is_polar": false, "nearest_neighbours_Å": {"Pt–Si": 2.44, "Rh–Si": 2.44, "Mg–Mg": 2.79, "Mg–Pt": 2.84}, "neighbours": {"Mg1": "3 Pt at 2.84 Å, 3 Si at 2.84 Å, 4 Mg (3 at 2.86 and 1 at 2.91 Å) and 1 Rh at 2.88 Å", "Mg2": "4 Mg (1 at 2.79 and 3 at 2.86 Å), 3 Rh at 2.81 Å, 3 Si at 2.81 Å and 1 Pt at 2.94 Å", "Rh": "3 Si at 2.44 Å and 8 Mg (6 at 2.81 and 2 at 2.88 Å)", "Pt": "3 Si at 2.44 Å and 8 Mg (6 at 2.84 and 2 at 2.94 Å)", "Si1": "3 Rh at 2.44 Å and 6 Mg at 2.81 Å", "Si2": "3 Pt at 2.44 Å and 6 Mg at 2.84 Å"}, "lowest_mixture_of_other_formulas": [{"formula": "MgRhSi", "space_group": "Pnma", "share_of_atoms": 0.375, "formation_energy_eV_per_atom": -0.745, "structure_is_from": "OQMD"}, {"formula": "Mg2PtSi", "space_group": "P6_3/mmc", "share_of_atoms": 0.333, "formation_energy_eV_per_atom": -0.663, "structure_is_from": "the Materials Project"}, {"formula": "Mg3Pt", "space_group": "P6_3cm", "share_of_atoms": 0.167, "formation_energy_eV_per_atom": -0.62, "structure_is_from": "the Materials Project"}, {"formula": "Mg2Si", "space_group": "Fm-3m", "share_of_atoms": 0.125, "formation_energy_eV_per_atom": -0.204, "structure_is_from": "the Materials Project"}], "energy_above_that_mixture_meV_per_atom": -11}, "notes_on_the_results": {"notes": ["No moments survive from a start with parallel spins."]}, "run_times": {"relaxation_and_ground_state": ["The learned potential PET-MAD, first guess at the structure, which DFT may not use (8 atoms): 11 s on 4 vCPUs (AMD EPYC).", "r²SCAN single point, 4 runs (8 atoms): from 8 s (324 k-points, light settings) to 17 s (864 k-points) on 4 vCPUs (AMD EPYC), summing to 52 s.", "r²SCAN relaxation (8 atoms, 405 k-points, 6 steps): 18 s on 4 vCPUs (AMD EPYC).", "r²SCAN relaxation (8 atoms, 864 k-points, 5 steps): 17 s on 16 vCPUs (AMD EPYC).", "r²SCAN single point with band energies (8 atoms, 500 k-points, bands at 158 k-points): 24 s on 4 vCPUs (AMD EPYC).", "r²SCAN single point with density of states (8 atoms, 196 k-points, 1,568-point k-mesh for the density of states): 16 s on 4 vCPUs (AMD EPYC).", "r²SCAN+SOC single point with density of states (8 atoms, 196 k-points, 1,568-point k-mesh for the density of states): 20 s on 16 vCPUs (AMD EPYC).", "Together these used 18 vCPU-minutes."]}}